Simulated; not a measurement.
{"material": "amorphous Ge₂₅In₂₀As₆Se₄₉", "nominal_atomic_percent": {"As": 6.0, "Ge": 25.0, "In": 20.0, "Se": 49.0}, "how_its_cells_were_made": "A learned potential (a NEP) cooled 6 melts of about 100 atoms (starting temperature 1200 K) at 0.7 K/ps, under 0.3 GPa, and another, PET-MAD, annealed them. VASP, in r²SCAN+rVV10 without spin, then relaxed each glass's atoms and volume at 0 K. The melts were cooled under a load, which was chosen to bring six trial glasses near their measured densities. So fast a quench leaves more disorder than a real glass has, and the composition may really crystallise or unmix.", "cell": "Number 5 of 6. One cell's values scatter about the glass's.", "atoms_in_the_cell": {"As": 6, "Ge": 25, "In": 20, "Se": 49}, "structure": {"method": "A learned potential's quench, last relaxed in r²SCAN+rVV10 by our DFT code.", "cubic_cell_side_angstrom": 13.871, "positions_angstrom": {"As": [[9.64, 11.84, 8.37], [11.95, 13.6, 13.83], [10.83, 9.7, 8.33], [12.71, 12.85, 9.42], [9.99, 3.93, 12.35], [13.63, 1.01, 10.43]], "Ge": [[5.66, 12.55, 6.89], [4.16, 1.79, 7.03], [12.23, 2.38, 8.96], [1.44, 5.19, 0.4], [9.06, 8.06, 9.02], [11.52, 12.26, 11.78], [11.03, 5.27, 0.65], [3.64, 13.32, 11.34], [0.09, 5.65, 8.8], [2.29, 8.89, 3.01], [0.56, 13.32, 0.33], [12.79, 8.18, 2.24], [2.09, 0.79, 9.65], [4.88, 6.31, 8.47], [1.2, 1.07, 2.6], [9.09, 9.68, 13.1], [7.95, 2.9, 13.19], [10.74, 3.49, 3.93], [0.47, 11.11, 3.84], [7.49, 10.96, 7.51], [3.65, 4.06, 8.02], [4.91, 1.22, 4.75], [0.05, 4.46, 2.32], [3.7, 4.2, 2.04], [4.04, 9.07, 9.83]], "In": [[5.17, 0.81, 1.45], [1.0, 11.22, 9.45], [1.25, 5.83, 11.17], [9.92, 1.42, 6.6], [1.12, 6.53, 5.59], [8.59, 3.23, 9.9], [7.66, 12.68, 13.7], [13.19, 13.32, 6.73], [12.35, 8.14, 10.53], [10.34, 9.19, 5.79], [1.35, 9.53, 13.21], [10.71, 12.97, 2.75], [12.0, 2.28, 13.12], [8.79, 6.85, 3.0], [4.67, 3.65, 12.11], [5.44, 8.32, 5.2], [7.1, 6.67, 12.1], [3.32, 11.3, 6.43], [5.85, 9.86, 1.39], [8.45, 6.05, 7.34]], "Se": [[0.51, 3.52, 12.68], [9.59, 7.3, 11.25], [13.39, 13.52, 4.02], [5.09, 12.31, 0.16], [7.75, 9.97, 5.34], [12.38, 2.61, 2.13], [10.39, 12.63, 6.23], [3.75, 11.59, 9.51], [4.18, 10.36, 3.92], [5.68, 2.9, 3.3], [1.58, 12.16, 12.2], [2.09, 0.58, 7.21], [3.74, 6.07, 11.87], [10.44, 7.74, 1.16], [1.86, 3.39, 3.63], [12.23, 10.07, 12.49], [0.18, 11.05, 1.32], [9.4, 1.47, 4.05], [6.04, 5.98, 6.27], [5.71, 0.57, 8.39], [6.66, 13.49, 4.91], [11.85, 4.67, 9.49], [10.23, 1.13, 9.48], [1.34, 4.29, 7.09], [3.44, 2.27, 0.17], [12.44, 2.25, 6.6], [3.15, 6.77, 4.06], [7.95, 1.16, 0.99], [11.95, 9.95, 3.84], [1.52, 8.83, 10.54], [12.96, 6.06, 3.84], [0.05, 7.05, 13.3], [3.41, 8.58, 0.81], [0.78, 10.82, 6.76], [6.74, 5.34, 9.88], [6.33, 7.5, 2.73], [8.95, 11.94, 11.61], [6.65, 1.91, 11.42], [8.38, 10.92, 1.63], [6.99, 9.31, 9.17], [9.2, 4.4, 2.13], [8.23, 3.4, 7.27], [2.78, 3.12, 10.08], [6.56, 4.76, 0.03], [3.63, 8.76, 7.33], [10.04, 6.63, 5.28], [3.39, 13.78, 3.39], [13.54, 7.56, 7.47], [6.54, 9.1, 12.72]]}}, "density": {"method": "The volume that VASP's r²SCAN+rVV10 gave after the learned potential's quench.", "known_error": "It was about 4% under the measured density in 32 chalcogenide glasses and films.", "g_per_cm3": 5.25}, "thermal_conductivity": {"method": "Calculated by the harmonic theory of Allen and Feldman, in r²SCAN+rVV10 without spin, by our plane-wave PAW DFT code. That relaxed the cell's atoms again at its volume, to 0.003 eV/Å, and found its force constants by perturbation theory, at 300 eV and Γ. They were interpolated to 4×4×4 wavevectors. The long-ranged forces of the Born charges are left out in this cell, and the levels there are smeared by 0.05 eV. A mode's diffusivity sums its couplings to the others by the heat flux, and we gave that sum's delta function a Gaussian's standard deviation of 0.4 meV, which is four spacings of the lower half of the modes. The modes have Bose–Einstein statistics, and the structure is frozen at every temperature. Anharmonicity, the long free paths of sound waves, any electrons' heat and a film's interfaces are left out.", "known_error": "It usually reads low, and it failed its check on changes. For about 35 chalcogenide glasses and films at room temperature, it gave a median of about 0.75 of the measured value, and 0.6 to 1.15 for eight in ten. Most bulk selenides read about 0.7, as did Ge₂Sb₂Te₅, the best-measured film, while one laboratory's films and two Te-rich glasses mostly read high. It followed the changes among bulk Ge–Ga–Se glasses, but among like tellurides it did worse than assuming none. Other temperatures are unchecked, and many such glasses soften or crystallise below 600 K.", "at_300_k_w_per_m_k": 0.217, "along_x_y_and_z_at_300_k_w_per_m_k": [0.204, 0.211, 0.237], "by_temperature_w_per_m_k": {"100 K": 0.193, "150 K": 0.207, "200 K": 0.213, "250 K": 0.216, "300 K": 0.217, "400 K": 0.219, "500 K": 0.22, "600 K": 0.22}, "notes_on_the_results": {"cautions": ["Its response to a field was very uneven, or off by over 10% by the program's estimate, so it was run again without the field."]}}, "run_times": ["r²SCAN+rVV10 relaxation, perturbation theory with a field and Allen–Feldman sums in our DFT code (100 atoms): 976 s on 16 vCPUs (AMD EPYC).", "r²SCAN+rVV10 relaxation, perturbation theory and Allen–Feldman sums in our DFT code (100 atoms): 743 s on 16 vCPUs (AMD EPYC)."]}